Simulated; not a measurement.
{"formula": "NiWO4", "space_group": "P2/c", "property": "magnetic ordering temperature, exchange couplings and magnons", "method": {"name": "r²SCAN+U (U = 2.4 eV on Ni and 3 eV on W) fit to collinear orders' energies, with a classical Monte Carlo", "program": "The DFT code and UppASD 6.0.2", "known_error": "On oxides and fluorides with a U it was mostly too low, and came within a quarter of the measured ordering temperature for 7 of 9 in our first test but only 1 of 11 in a second, where it gave 0.1 to 2 times the measured one, and it was far too high for a ferromagnetic iodide."}, "notes": ["The couplings are from the energies of collinear orders, with the relaxed crystal held. 21 runs were made, in cells of up to 24 atoms. The k-meshes have 36 to 72 points.", "The magnons are from linear spin-wave theory without anisotropy.", "The Curie–Weiss temperature is much rougher than an ordering temperature, and can have the wrong sign where couplings compete.", "A coupling's neighbours are the number of such pairs that an atom of its first site has, on average.", "With the same couplings, quantum spins S would have mean-field and Curie–Weiss temperatures (S + 1)/S times as large as these classical ones.", "With a U the couplings and magnons may still be too strong. Classical spins order too low, which can hide that in the temperature.", "The values leave out spin–orbit coupling.", "The remaining notes are on the crystal's structure and ground state.", "In our tests on oxides of divalent Mn or Ni, the gap in r²SCAN with a U was mostly too narrow, by up to 1.8 eV.", "r²SCAN+U can choose the wrong magnetic order, or give one to a crystal that really has none."], "values": {"neel_temperature_K": 31, "mean_field_temperature_K": 43, "curie_weiss_temperature_K": -17, "model_keeps_the_order": true, "magnon_bandwidth_meV": 17, "fastest_magnon_speed_km_per_s": 5.9, "slowest_magnon_speed_km_per_s": 1.5, "mean_spins_with_what_they_induce_μB": {"Ni": 2.0}, "chief_couplings": [{"pair": "Ni–Ni", "distance_Å": 3.04, "neighbours": 2, "spins": "parallel", "J_meV": 2.17}, {"pair": "Ni–Ni", "distance_Å": 4.59, "neighbours": 2, "spins": "parallel", "J_meV": -0.12}, {"pair": "Ni–Ni", "distance_Å": 4.61, "neighbours": 2, "spins": "opposed", "J_meV": -0.42}, {"pair": "Ni–Ni", "distance_Å": 4.92, "neighbours": 2, "spins": "parallel", "J_meV": -0.44}, {"pair": "Ni–Ni", "distance_Å": 5.52, "neighbours": 2, "spins": "opposed", "J_meV": -1.19}, {"pair": "Ni–Ni", "distance_Å": 5.67, "neighbours": 2, "spins": "parallel", "J_meV": 0.03}, {"pair": "Ni–Ni", "distance_Å": 6.51, "neighbours": 2, "spins": "opposed", "J_meV": -1.68}, {"pair": "Ni–Ni", "distance_Å": 6.74, "neighbours": 2, "spins": "opposed", "J_meV": -0.13}, {"pair": "Ni–Ni", "distance_Å": 7.31, "neighbours": 4, "spins": "opposed", "J_meV": -0.23}]}, "measured": ["The measured magnetic order is antiferromagnetic, doubling the 4.6 Å axis, by neutron diffraction, at low temperature (quoted by Prosnikov et al., arXiv:1705.11137, 2017).", "The measured Néel temperature is 62 K, by magnetic susceptibility, on a single crystal (Prosnikov et al., arXiv:1705.11137, 2017).", "The measured Weiss temperature is −106 K, along a, by magnetic susceptibility, on a single crystal (Prosnikov et al., arXiv:1705.11137, 2017). In this crystal's measurements the axes have been renamed where needed, so that a, b and c should be those of about 4.60, 5.66 and 4.91 Å. The papers and the calculated cell may name them otherwise.", "The measured Weiss temperature is −85 K, along b, by magnetic susceptibility, on a single crystal (Prosnikov et al., arXiv:1705.11137, 2017). In this crystal's measurements the axes have been renamed where needed, so that a, b and c should be those of about 4.60, 5.66 and 4.91 Å. The papers and the calculated cell may name them otherwise.", "The measured Weiss temperature is −91 K, along c, by magnetic susceptibility, on a single crystal (Prosnikov et al., arXiv:1705.11137, 2017). In this crystal's measurements the axes have been renamed where needed, so that a, b and c should be those of about 4.60, 5.66 and 4.91 Å. The papers and the calculated cell may name them otherwise.", "A real order can be non-collinear, or repeat over a longer distance than any of the few arrangements that are calculated.", "A measured Weiss temperature is the intercept of a fit, and depends on the range that is fitted and on the crystal field as well as on the exchange.", "Measured: Curie-Weiss temperature -85 K (along b, by magnetic susceptibility, on a single crystal).", "Measured: Curie-Weiss temperature -106 K (along a, by magnetic susceptibility, on a single crystal).", "Measured: Néel temperature 67 K (wolframite)."], "structure": {"cell": {"a": 4.611, "b": 5.674, "c": 4.918, "beta": 89.97}, "sites": [["Ni", "2e", 0, 0.1581, 0.25], ["W", "2f", 0.5, 0.6799, 0.25], ["O", "4g", 0.2421, 0.1227, 0.5967], ["O", "4g", 0.2809, 0.392, 0.068]], "relaxed_in": "r²SCAN+U (U = 2.4 eV on Ni and 3 eV on W)", "starting_structure": "a measured one from the Crystallography Open Database"}, "ground_state": {"method": "r²SCAN+U", "program": "dft", "energy_above_hull_meV_per_atom": 0, "magnetic_order": "antiferromagnetic"}, "notes_on_the_results": {"notes": ["They are fitted to E = −Σ J e·e over pairs of unit vectors, so a positive J favours parallel spins. There are 9 couplings, out to 7.3 Å, which take in those of longer bonds. The fit has no separate term for 3 bonds within that reach. The fit misses the energies by 0.03 meV per spin, where those energies span 9.8 meV per spin.", "All of one atom's couplings add up to: Ni +11.0 meV. In such a sum each counts as positive where it favours this order. In the model, parallel spins lie 7.8 meV per spin above this order, with the structure held.", "In the model this order is stable against every small turn, so no spiral, canting or other order lies lower."]}, "run_times": {"this_property": ["r²SCAN+U single point, 13 runs (spin-polarised): from 16 s (12 atoms, 72 k-points) to 2.0 min (24 atoms, 36 k-points) on 4 vCPUs, summing to 11 min.", "r²SCAN+U single point, 8 runs (24 atoms, spin-polarised): from 12 s (36 k-points) to 32 s (45 k-points) on 16 vCPUs, summing to 2.6 min.", "UppASD, classical Heisenberg Monte Carlo temperature scan with the model's ground state and spin waves (4 spins and 40 couplings per cell, supercells of some thousands of spins): 21 s on 16 vCPUs (AMD EPYC).", "Together these used 93 vCPU-minutes."]}}